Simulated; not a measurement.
{"formula": "MgZrN2", "space_group": "I4_1/amd", "property": "Seebeck coefficient against doping and temperature", "of": {"carriers": "holes"}, "method": {"name": "Boltzmann equation at a constant relaxation time, on r²SCAN's bands with spin–orbit coupling", "program": "The DFT code and BoltzTraP2 26.3.1", "known_error": "In our tests on 18 doped crystals with gaps under 1 eV in r²SCAN, it missed 76 measured coefficients by 24 μV/K in the median, and nine in ten by under 100."}, "notes": ["BoltzTraP2 interpolated the bands from 135 k-points that symmetry leaves distinct, and misses further points near the edges by about 1 meV.", "Each mass is that of one parabolic band with as many holes and the same conductivity or Seebeck coefficient. Those are of the holes alone, and count the undoped crystal's own among them.", "The values without an axis are for grains of all orientations side by side.", "While one sign of carrier conducts, the coefficient depends on how the relaxation time changes with energy, and not on its length. The second set of values has scattering in proportion to the density of states, which in doped crystals missed measurements by more, nearly always falling short, and sometimes had the wrong sign.", "Doping only moves the Fermi level in the static crystal's bands, which is crude at 10²¹ per cm³. Phonon drag and polarons are left out, and whether the crystal can be so doped or so heated isn't calculated."], "caution": "Some of these results are doubtful; see the notes after them.", "values": {"net_doping_per_cm3": [1e+18, 1e+19, 1e+20, 1e+21], "seebeck_coefficient_microvolt_per_K": {"300 K": [512, 320, 159, 52], "600 K": [636, 439, 251, 104], "900 K": [631, 508, 316, 152]}, "seebeck_coefficient_with_scattering_by_density_of_states_microvolt_per_K": {"300 K": [403, 218, 91, 23], "600 K": [540, 345, 170, 47], "900 K": [242, 410, 226, 73]}, "seebeck_coefficient_by_axis_microvolt_per_K": {"a": {"300 K": [506, 315, 157, 54], "600 K": [635, 438, 252, 107], "900 K": [617, 510, 318, 156]}, "c": {"300 K": [532, 338, 166, 47], "600 K": [639, 442, 250, 93], "900 K": [677, 501, 307, 138]}}, "conductivity_over_relaxation_time_1e18_per_ohm_m_s": {"300 K": [0.041, 0.4, 3.8, 35], "600 K": [0.038, 0.38, 3.7, 34], "900 K": [0.038, 0.36, 3.5, 33]}, "conductivity_over_relaxation_time_by_axis_1e18_per_ohm_m_s": {"a": {"300 K": [0.047, 0.46, 4.3, 40], "600 K": [0.042, 0.42, 4.1, 39], "900 K": [0.043, 0.4, 4.0, 37]}, "c": {"300 K": [0.028, 0.28, 2.9, 27], "600 K": [0.028, 0.28, 2.8, 25], "900 K": [0.027, 0.26, 2.6, 23]}}, "undoped_seebeck_coefficient_microvolt_per_K": {"600 K": -358, "900 K": -239}, "undoped_seebeck_coefficient_with_scattering_by_density_of_states_microvolt_per_K": {"600 K": -786, "900 K": -557}, "undoped_seebeck_coefficient_by_axis_microvolt_per_K": {"a": {"600 K": -449, "900 K": -303}, "c": {"600 K": 307, "900 K": 233}}, "undoped_conductivity_over_relaxation_time_1e18_per_ohm_m_s": {"600 K": 0.00037, "900 K": 0.018}, "undoped_conductivity_over_relaxation_time_by_axis_1e18_per_ohm_m_s": {"a": {"600 K": 0.00049, "900 K": 0.024}, "c": {"600 K": 0.00013, "900 K": 0.0064}}, "undoped_carriers_of_each_sign_per_cm3": {"600 K": 2900000000000000.0, "900 K": 1.4e+17}, "fermi_level_below_the_valence_band_top_eV": {"300 K": [-0.08, -0.02, 0.07, 0.24], "600 K": [-0.23, -0.11, 0.02, 0.23], "900 K": [-0.41, -0.23, -0.04, 0.2]}, "conductivity_mass_in_electron_masses": {"300 K": [0.69, 0.7, 0.74, 0.79], "600 K": [0.75, 0.75, 0.76, 0.82], "900 K": [0.79, 0.79, 0.8, 0.86]}, "seebeck_mass_in_electron_masses": {"300 K": [1.2, 1.2, 1.4, 1.8], "600 K": [1.5, 1.5, 1.6, 1.9], "900 K": [1.7, 1.7, 1.8, 2.1]}, "highest_power_factor_over_relaxation_time_1e10_W_per_m_K2_s": {"300 K": 11, "600 K": 37, "900 K": 75}, "doping_at_that_power_factor_per_cm3": {"300 K": 3e+20, "600 K": 1e+21, "900 K": 1e+21}, "seebeck_coefficient_at_that_power_factor_microvolt_per_K": {"300 K": 101, "600 K": 104, "900 K": 152}, "gap_of_these_bands_eV": 0.98}, "structure": {"origin_choice": 2, "cell": {"a": 4.457, "c": 9.209}, "sites": [["Mg", "4a", 0, 0.75, 0.125], ["Zr", "4b", 0, 0.25, 0.375], ["N", "8e", 0, 0.25, 0.1347]], "relaxed_in": "r²SCAN", "starting_structure": "a calculated one from the Materials Project"}, "ground_state": {"method": "r²SCAN", "program": "dft", "energy_above_hull_meV_per_atom": 0, "magnetic_order": "none"}, "notes_on_the_results": {"notes": ["The undoped crystal's own electrons and holes change the coefficient by 10 μV/K or more up to 10¹⁸ per cm³ at 900 K, and the second set's often at heavier doping and lower temperature too. Those values hang on the gap, and on giving electrons and holes the same relaxation time. r²SCAN usually makes a gap too narrow. HSE06 gives these bands a gap of 1.57 eV.", "The bands have a gap of 0.98 eV, against a gap of 1.01 eV without spin–orbit coupling.", "Within 0.3 eV of their top, the valence bands have maxima at Γ (one valley), at Γ (one valley, 0.02 eV lower) and at Γ (one valley, 0.08 eV lower).", "The undoped values hang on the gap, and the coefficient above all on the assumption that electrons and holes have the same relaxation time. At 600 K they hold only for a perfect crystal, since a real one's defects can outnumber so few carriers. At 300 K the gap is too wide for the sums to give them.", "The highest power factor is sought among the dopings of 10¹⁷ to 10²¹ per cm³ that give the coefficient the carriers' own sign, and leave the Fermi level within 0.5 eV of the gap. At 600 and 900 K it is still rising at one of those limits.", "The remaining notes are on the crystal's structure and ground state.", "At its size, the gap in r²SCAN is typically 20 to 40% too narrow, by our tests, and can be under half the real one."]}, "run_times": {"this_property": ["r²SCAN+SOC single point with band energies, 3 runs (8 atoms, 5×5×5 k-mesh): from 7 s (bands at 48 k-points) to 8 s (bands at 51 k-points) on 16 vCPUs (AMD EPYC), summing to 22 s.", "BoltzTraP2, band interpolation and Boltzmann transport (8 atoms, 9 bands, 135 irreducible k-points): 6 s on 4 vCPUs (Intel Xeon).", "BoltzTraP2, band interpolation and search for valleys (8 atoms, 9 bands, 135 irreducible k-points): 3 s on 4 vCPUs (Intel Xeon).", "Together these used 6.5 vCPU-minutes."]}}